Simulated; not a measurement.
{"reaction": "[Sr(H₂O)₉]²⁺ + H₃SiO₄⁻ ⇌ [Sr(H₃SiO₄)(H₂O)₆]⁺ + 3 H₂O", "what": "Binding of H₃SiO₄⁻, to give Sr(II) with 1 × silicate, at a net charge of +1", "ligand": {"name": "silicate", "as_a_neutral_molecule": "H₄SiO₄", "SMILES_without_its_movable_protons,_and_with_its_donors_numbered": "[O-:1][Si]([O-:2])([O-:3])[O-:4]"}, "about": "An equilibrium in water at 25 °C and infinite dilution, of the sort that decides what wet etches, cleans and polishes dissolve and keep in solution. A complex here has one central atom, and is given in its lowest form found, with whatever number of bound waters that has. Ions and ligands are crossed to fill series, so many of these species would really precipitate, polymerise or react further, or form too slowly to be seen, and none of that is considered.", "series": ["Binding of H₃SiO₄⁻, to give M(II) with 1 × silicate, at a net charge of +1", "Binding of L, with a charge of −1, to give Sr(II) with 1 × L, at a net charge of +1", "Binding of H₃SiO₄⁻, to give Sr(II) with n × silicate, at a net charge of +2 − n"], "method": {"solvent": "There are two models of the water, both inside a continuum. The fuller one gives each solute 12 explicit outer waters, beyond any that are bound to its centre. The other has no outer waters. The continuum has no hydrogen bonds, and hydrates small or highly charged ions too weakly, so without outer waters a reaction that neutralises charge is often too favourable by many powers of ten.", "structures": "The learned potential OrbMol-v2, with a cheap continuum and corrections from DFT, searched the number of bound waters, the donors, the protons' places, the shape and the conformation. The lowest forms were then relaxed in B3LYP-D4 by PySCF, in C-PCM water with SMD's radii, with def2-SVP on H to F, def2-TZVP on heavier atoms (less the main groups' f functions), and diffuse functions on N, chalcogens and halogens. They were ranked by their free energy in ωB97M-V, the main method, less 8 kJ/mol for each bound water, which is our estimate of its gain from outer waters. The lowest was given outer waters, as were any close second and any likely form with one or two more bound waters, which may last only among outer ones. The lowest of those was then taken, by that method and the potential's vibrations, or by DFT's own where those were in doubt. It's used in every method. The model with no outer waters uses the form from which that cluster was begun, which needn't be its own lowest. Except under its clusters, a species is described below as it is with no outer waters.", "outer_waters": "The learned potential searched about 250 arrangements of the outer waters on that form, and B3LYP-D4 relaxed the whole of the likeliest cluster in which the solute keeps its protons and ligands. Its vibrations are from one-sided differences of DFT's forces, less the potential's estimate of their anharmonic error. A solute X has the chemical potential of X(H₂O)₁₂, less that of (H₂O)₁₂ at a twelfth of the liquid's concentration. One minimum so stands for the liquid's many arrangements. Bound waters may come off as it relaxes, which leaves more than 12 outer ones, and those further ones are subtracted at water's own chemical potential. The solute's conformation isn't searched again among the waters, so it may keep an inner hydrogen bond that they would really open. A free ligand, or an ion with only water's ligands, usually has the mean of two or three independent searches. Any CCSD(T) value with outer waters is ωB97M-V's, plus what CCSD(T) changes in the reaction without them, in which each proton is for this counted as H₃O⁺ less H₂O. There is none if a species has another form among the waters.", "free_energies": "All methods share the terms for nuclear motion: a rigid rotor with B3LYP-D4's unscaled harmonic vibrations, from differences of its forces, with Grimme's free-rotor entropy for modes under about 100 cm⁻¹. Small imaginary wavenumbers, which waters' nearly free turns often give, count as real. The terms include the spin's multiplicity and the symmetry number, which for a complex and its clusters is that of its donors on the nearest ideal polyhedron, halved if it's chiral and its ligand isn't. A linear complex has the whole molecule's, if that is larger. Other forms, conformers and orbital degeneracy aren't counted. Solutes are at 1 mol/L, and water is the pure liquid.", "energies": "Final energies are single points by PySCF, in the def2-TZVPD basis with density fitting, in SMD's continuum of water at 25 °C, with SMD18's radii for Br and I and at least 2 Å for each metal. Elements past Kr have def2's scalar-relativistic core potentials, and there is no other relativity, no spin–orbit coupling and no counterpoise correction. The second continuum is C-PCM, with 1.2 times the van der Waals radii (1.32 Å for H, and at least 2.4 Å for metals) and no surface tensions. The values in a vacuum are on the same structures. There most ions with two or more negative charges don't bind their last electrons, which only the basis holds in.", "water": "With outer waters, a water molecule's chemical potential is the step from (H₂O)₁₂ to (H₂O)₁₃, by the means of about 16 searches of each. Without them, it's that of one molecule in the continuum, at 55.34 mol/L.", "properties": "Charges, spins and Wiberg's bond orders are of ωB97M-V's orbitals in SMD, in intrinsic atomic orbitals that are built on the free atoms' Hartree–Fock orbitals. The frontier levels are that calculation's too, where the lowest empty one is often a diffuse state, and the dipole is about the centre of mass.", "tests": "Of 464 species that were searched again with twice the starts, 13 came out over 14 kJ/mol lower with outer waters, which is 2.5 powers of ten in a constant, and 13 as much higher. The largest fall was 25 kJ/mol. Of 925 searches of outer waters on ions that had several, 1 ended over 25 kJ/mol above their middle one, or the lower of two. Such a stray is left out, but wouldn't be noticed in a complex with a ligand, which nearly always has only one. In 189 reactions with no outer waters, ωB97M-V/def2-QZVPPD was 2.9 kJ/mol from the main method on average (4.2% of their free energies' mean size). In 189 reactions with no outer waters, ωB97M-V by Psi4 was 0.9 kJ/mol from the main method on average (1.3% of their free energies' mean size).", "runs": "The runs below include those on rival forms, whose warnings needn't apply to the forms that are used."}, "results": [{"model": "with 12 outer waters", "equation": "[Sr(H₂O)₉]²⁺ + H₃SiO₄⁻ ⇌ [Sr(H₃SiO₄)(H₂O)₆]⁺ + 3 H₂O", "known_error": "Against 553 binding constants that were measured, or follow from measured constants, ωB97M-V's values with 12 outer waters were 2.5 powers of ten off on average (50% of their mean size), with a mean error of +1.8. The other methods' average misses were: PBE0-D3(BJ) 3.3, r²SCAN-D4 2.9, CCSD(T) 2.5 (on 131). Between like-charged cases that differ only in the ion or the ligand, the 2741 changes were off by 67% of their measured mean size, and 92% of the 1754 of a power of ten or more had the right sign. Within one oxidation state, the 2708 changes were off by 67% of their measured mean size, and 92% of the 1736 of a power of ten or more had the right sign. The check of ωB97M-V, whose marks were 2 powers of ten, 50% and 85%, was missed. For the 270 with a ligand that we class, like this one, as binding by one donor, the mean error was +0.3, with a standard deviation of 1.9. For the 137 with this case's charges, the mean error was +1.3, with a standard deviation of 2.0. For the 11 with this ion, the mean error was +0.3, with a standard deviation of 3.9. For the 5 with this ligand, the mean error was −0.6, with a standard deviation of 1.7.", "scatter": "Independent searches of one solute's outer waters scatter by about 6 kJ/mol, which here is a standard deviation of about 1.4 in the value.", "log₁₀ K of binding": {"ωB97M-V": -2.0, "PBE0-D3(BJ)": -0.3, "r²SCAN-D4": -2.5}, "agreement": "The 3 methods agree in sign, and span 2.2, or 110% of ωB97M-V's value. They share the structures and the model of the water, whose errors aren't in that spread."}, {"model": "with no outer waters", "equation": "[Sr(H₂O)₉]²⁺ + H₃SiO₄⁻ ⇌ [Sr(H₃SiO₄)(H₂O)₆]⁺ + 3 H₂O", "known_error": "Against 553 binding constants that were measured, or follow from measured constants, ωB97M-V's values with no outer waters were 9.3 powers of ten off on average (185% of their mean size), with a mean error of +9.3. The other methods' average misses were: PBE0-D3(BJ) 10.0, r²SCAN-D4 10.1, LC-ωPBE-D3(BJ) 10.4, CCSD(T) 9.1 (on 188). Between like-charged cases that differ only in the ion or the ligand, the 2741 changes were off by 121% of their measured mean size, and 93% of the 1754 of a power of ten or more had the right sign. Within one oxidation state, the 2708 changes were off by 120% of their measured mean size, and 93% of the 1736 of a power of ten or more had the right sign. The check of ωB97M-V, whose marks were 2 powers of ten, 50% and 85%, was missed. For the 270 with a ligand that we class, like this one, as binding by one donor, the mean error was +6.9, with a standard deviation of 5.1. For the 137 with this case's charges, the mean error was +7.7, with a standard deviation of 4.2. For the 11 with this ion, the mean error was +4.6, with a standard deviation of 4.9. For the 5 with this ligand, the mean error was +8.7, with a standard deviation of 4.0.", "log₁₀ K of binding": {"ωB97M-V": 4.9, "PBE0-D3(BJ)": 6.3, "r²SCAN-D4": 5.1, "LC-ωPBE-D3(BJ)": 6.8}, "agreement": "The 4 methods agree in sign, and span 1.9, or 39% of ωB97M-V's value. They share the structures and the model of the water, whose errors aren't in that spread.", "in_another_continuum": {"ωB97M-V in C-PCM": 7.7}}], "free_energy's_parts_kJ_per_mol": {"ωB97M-V energy in a vacuum": -637.5, "ωB97M-V SMD solvation": 638.0, "B3LYP-D4 nuclear motion, with spin and symmetry": -28.6, "total with no outer waters": -28.1, "ωB97M-V change to the model with outer waters": 39.4, "total with 12 outer waters": 11.3}, "species": [{"species": "[Sr(H₂O)₉]²⁺", "spin": "singlet", "coordination_number": 9, "shape": "tricapped trigonal prismatic", "bonds_to_the_centre": [{"donor": "H₂O", "B3LYP-D4_lengths_Å": [2.649, 2.651, 2.651, 2.652, 2.655, 2.657, 2.689, 2.695, 2.705], "ωB97M-V_bond_orders": [0.05, 0.05, 0.05, 0.05, 0.05, 0.05, 0.04, 0.04, 0.04]}], "ωB97M-V_charges_e": {"Sr": 1.78, "H₂O, on average": 0.02}, "most_positive_proton": {"on": "O", "ωB97M-V_charge_e": 0.421, "B3LYP-D4_bond_length_Å": 0.969}, "ωB97M-V_levels_eV": {"highest filled": -11.911, "lowest empty": 0.243}, "ωB97M-V_dipole_D": 2.16, "ωB97M-V_SMD_solvation_energy_kJ_per_mol": -810.6, "B3LYP-D4_zero_point_energy_kJ_per_mol": 547.8, "B3LYP-D4_symmetric_stretch_of_the_bonds_to_the_centre_cm⁻¹": 219, "symmetry_number": 6, "searched": {"relaxations by the learned potential": 264, "constitutions ranked by DFT": 10, "forms that DFT began to relax": 6}, "other_forms": [{"form": "[Sr(H₂O)₈]²⁺", "spin": "singlet", "shape": "square antiprismatic", "donors": {"H₂O": 8}, "free_energy_above_it_with_no_outer_waters_kJ_per_mol": {"ωB97M-V": 1.1, "PBE0-D3(BJ)": -2.7, "r²SCAN-D4": 2.9, "LC-ωPBE-D3(BJ)": -4.3}}, {"form": "[Sr(H₂O)₇]²⁺", "spin": "singlet", "shape": "capped trigonal prismatic", "donors": {"H₂O": 7}, "free_energy_above_it_with_no_outer_waters_kJ_per_mol": {"ωB97M-V": 0.8, "PBE0-D3(BJ)": -6.0, "r²SCAN-D4": 3.9, "LC-ωPBE-D3(BJ)": -8.9}}], "forms_compared_with_outer_waters": {"about": "Each is from its own search, and as DFT left it. Their free energies are by ωB97M-V and the learned potential's vibrations, and are unsure by about 10 kJ/mol. ", "forms": [{"form": "[Sr(H₂O)₉]²⁺", "spin": "singlet", "shape": "capped square antiprismatic", "donors": {"H₂O": 9}, "free_energy_kJ_per_mol": 0}, {"form": "[Sr(H₂O)₇]²⁺", "spin": "singlet", "shape": "capped trigonal prismatic", "donors": {"H₂O": 7}, "free_energy_kJ_per_mol": 7}]}, "its_clusters_with_outer_waters": [{"hydrogen_bonds_given_to_the_outer_waters": 16, "hydrogen_bonds_taken_from_them": 8, "ωB97M-V_charge_on_them_e": 0.35, "B3LYP-D4_bonds_to_the_centre_Å": {"H₂O": [2.667, 2.672, 2.692, 2.709, 2.725, 2.726, 2.738, 2.742, 2.793]}, "ωB97M-V_chemical_potential_less_that_with_no_outer_waters_kJ_per_mol": 20.3}, {"hydrogen_bonds_given_to_the_outer_waters": 15, "hydrogen_bonds_taken_from_them": 6, "ωB97M-V_charge_on_them_e": 0.44, "B3LYP-D4_bonds_to_the_centre_Å": {"H₂O": [2.648, 2.669, 2.695, 2.701, 2.701, 2.717, 2.749, 2.789, 2.792]}, "ωB97M-V_chemical_potential_less_that_with_no_outer_waters_kJ_per_mol": 24.8}]}, {"species": "H₃SiO₄⁻", "spin": "singlet", "the_ligands'_movable_protons_are_on": {"O": 3}, "most_positive_proton": {"on": "O", "ωB97M-V_charge_e": 0.409, "B3LYP-D4_bond_length_Å": 0.968}, "ωB97M-V_most_negative_donor's_charge_e": -1.24, "ωB97M-V_levels_eV": {"highest filled": -9.673, "lowest empty": 0.75}, "ωB97M-V_dipole_D": 2.56, "ωB97M-V_SMD_solvation_energy_kJ_per_mol": -328.1, "B3LYP-D4_zero_point_energy_kJ_per_mol": 118.1, "symmetry_number": 3, "searched": {"relaxations by the learned potential": 176, "constitutions ranked by DFT": 1, "forms that DFT began to relax": 5}, "its_clusters_with_outer_waters": [{"hydrogen_bonds_given_to_the_outer_waters": 3, "hydrogen_bonds_taken_from_them": 6, "ωB97M-V_charge_on_them_e": -0.26, "ωB97M-V_chemical_potential_less_that_with_no_outer_waters_kJ_per_mol": -28.3}, {"hydrogen_bonds_given_to_the_outer_waters": 3, "hydrogen_bonds_taken_from_them": 6, "ωB97M-V_charge_on_them_e": -0.26, "ωB97M-V_chemical_potential_less_that_with_no_outer_waters_kJ_per_mol": -24.0}, {"hydrogen_bonds_given_to_the_outer_waters": 3, "hydrogen_bonds_taken_from_them": 6, "ωB97M-V_charge_on_them_e": -0.25, "ωB97M-V_chemical_potential_less_that_with_no_outer_waters_kJ_per_mol": -29.5}]}, {"species": "[Sr(H₃SiO₄)(H₂O)₆]⁺", "spin": "singlet", "coordination_number": 8, "shape": "distorted dodecahedral", "bonds_to_the_centre": [{"donor": "O of H₃SiO₄", "B3LYP-D4_lengths_Å": [2.581], "ωB97M-V_bond_orders": [0.04]}, {"donor": "OH of H₃SiO₄", "B3LYP-D4_lengths_Å": [2.674], "ωB97M-V_bond_orders": [0.04]}, {"donor": "H₂O", "B3LYP-D4_lengths_Å": [2.599, 2.6, 2.604, 2.606, 2.607, 2.735], "ωB97M-V_bond_orders": [0.05, 0.05, 0.05, 0.05, 0.05, 0.04]}], "ωB97M-V_charges_e": {"Sr": 1.8, "H₃SiO₄": -0.87, "H₂O, on average": 0.01}, "the_ligands'_movable_protons_are_on": {"O": 2, "O, bound to the centre": 1}, "most_positive_proton": {"on": "O", "ωB97M-V_charge_e": 0.425, "B3LYP-D4_bond_length_Å": 0.97}, "ωB97M-V_levels_eV": {"highest filled": -10.392, "lowest empty": 0.285}, "ωB97M-V_dipole_D": 20.32, "ωB97M-V_SMD_solvation_energy_kJ_per_mol": -408.4, "B3LYP-D4_zero_point_energy_kJ_per_mol": 487.8, "symmetry_number": 1, "searched": {"relaxations by the learned potential": 660, "constitutions ranked by DFT": 66, "forms that DFT began to relax": 15}, "other_forms": [{"form": "[Sr(H₃SiO₄)(H₂O)₇]⁺", "spin": "singlet", "shape": "dodecahedral", "donors": {"O of H₃SiO₄": 1, "H₂O": 7}, "the_ligands'_movable_protons_are_on": {"O": 3}, "free_energy_above_it_with_no_outer_waters_kJ_per_mol": {"ωB97M-V": 4.6, "PBE0-D3(BJ)": 3.5, "r²SCAN-D4": 1.9, "LC-ωPBE-D3(BJ)": 8.8}}, {"form": "[Sr(H₃SiO₄)(H₂O)₆]⁺", "spin": "singlet", "shape": "pentagonal bipyramidal", "donors": {"O of H₃SiO₄": 1, "H₂O": 6}, "the_ligands'_movable_protons_are_on": {"O": 3}, "free_energy_above_it_with_no_outer_waters_kJ_per_mol": {"ωB97M-V": 9.2, "PBE0-D3(BJ)": 4.1, "r²SCAN-D4": 7.1, "LC-ωPBE-D3(BJ)": 9.1}}], "B3LYP-D4_harmonic_wavenumbers_cm⁻¹": "21i 13 26 31 51 55 66 69 73 77 83 88 94 95 102 111 112 121 122 133 141 149 156 171 174 194 202 206 215 222 227 232 235 287 290 312 316 327 339 348 362 369 373 393 429 450 752 776 815 834 850 852 907 1048 1572 1574 1577 1580 1582 1583 3230 3766 3767 3769 3769 3773 3817 3820 3823 3823 3845 3846 3847 3849 3855", "B3LYP-D4_atoms_Å": "Sr 0.000 0.000 0.000; O -4.195 0.627 1.871; Si -2.923 -0.359 1.496; O -2.647 -0.344 -0.156; O -3.568 -1.820 1.925; O -1.512 0.029 2.091; O 0.885 -0.973 2.398; O -0.440 -0.514 -2.516; O 2.349 -0.456 -1.016; O 1.488 1.873 1.038; O -0.908 2.305 -0.785; O -0.222 -2.594 0.049; H -4.050 1.580 1.782; H -3.326 -0.651 -0.773; H -3.003 -2.596 1.796; H 1.457 -0.432 2.961; H -0.045 -0.660 2.575; H 0.196 -0.970 -3.088; H -1.311 -0.821 -2.814; H 3.168 -0.241 -0.543; H 2.557 -1.250 -1.532; H 2.219 1.669 1.641; H 1.766 2.673 0.566; H -1.596 2.384 -1.463; H -0.394 3.125 -0.847; H -0.468 -3.165 -0.694; H 0.240 -3.171 0.676", "forms_compared_with_outer_waters": {"about": "Each is from its own search, and as DFT left it. Their free energies are by ωB97M-V and the learned potential's vibrations, and are unsure by about 10 kJ/mol. ", "forms": [{"form": "[Sr(H₃SiO₄)(H₂O)₆]⁺", "spin": "singlet", "shape": "dodecahedral", "donors": {"OH of H₃SiO₄": 1, "O of H₃SiO₄": 1, "H₂O": 6}, "the_ligands'_movable_protons_are_on": {"O": 2, "O, bound to the centre": 1}, "free_energy_kJ_per_mol": 0}, {"form": "[Sr(H₃SiO₄)(H₂O)₇]⁺", "spin": "singlet", "shape": "dodecahedral", "donors": {"O of H₃SiO₄": 1, "H₂O": 7}, "the_ligands'_movable_protons_are_on": {"O": 3}, "free_energy_kJ_per_mol": 10}]}, "its_clusters_with_outer_waters": [{"hydrogen_bonds_given_to_the_outer_waters": 12, "hydrogen_bonds_taken_from_them": 5, "ωB97M-V_charge_on_them_e": 0.43, "B3LYP-D4_bonds_to_the_centre_Å": {"OH of H₃SiO₄": [2.604], "O of H₃SiO₄": [2.653], "H₂O": [2.585, 2.631, 2.652, 2.658, 2.676, 2.747]}, "ωB97M-V_chemical_potential_less_that_with_no_outer_waters_kJ_per_mol": 7.6}], "the_first_cluster's_B3LYP-D4_atoms_Å": "Sr 0.000 0.000 0.000; O -3.201 1.036 2.908; Si -2.487 -0.242 2.145; O -2.557 0.036 0.491; O -3.477 -1.503 2.536; O -0.947 -0.475 2.432; O 1.591 -0.656 2.141; O -0.276 -1.148 -2.374; O 2.288 0.792 -1.028; O 0.473 2.379 1.130; O -0.703 1.814 -1.702; O -0.022 -2.641 0.302; H -2.849 1.907 2.615; H -3.162 0.758 0.183; H -3.203 -2.342 2.094; H 1.993 0.169 2.487; H 0.646 -0.670 2.476; H 0.112 -0.649 -3.109; H 0.111 -2.055 -2.434; H 3.088 0.781 -0.450; H 2.569 0.366 -1.869; H 1.214 2.296 1.770; H 0.834 2.944 0.409; H -1.563 1.953 -2.157; H -0.204 2.647 -1.747; H 0.307 -3.139 -0.485; H 0.546 -2.915 1.039; O -3.018 -0.899 -2.834; H -3.235 -1.366 -3.655; H -2.056 -1.061 -2.694; O 3.092 -0.518 -3.323; H 2.395 -0.664 -3.983; H 3.835 -0.138 -3.818; O 3.644 -1.942 0.965; H 4.067 -2.578 1.562; H 2.831 -1.627 1.436; O 4.417 0.674 0.718; H 5.326 0.860 0.439; H 4.357 -0.303 0.848; O 1.550 3.441 -1.198; H 2.246 4.107 -1.293; H 1.991 2.560 -1.261; O -2.490 -3.657 1.121; H -3.031 -3.812 0.332; H -1.631 -3.314 0.777; O 0.916 -3.576 -2.053; H 0.831 -4.445 -2.473; H 1.891 -3.386 -1.956; O 3.440 -2.784 -1.686; H 3.413 -1.973 -2.237; H 3.494 -2.471 -0.753; O -3.199 1.815 -2.825; H -3.210 0.829 -2.935; H -3.423 2.192 -3.689; O -3.968 2.245 -0.195; H -3.307 2.781 0.291; H -3.725 2.286 -1.145; O 2.774 1.828 2.596; H 3.195 2.172 3.398; H 3.503 1.552 1.992; O -2.081 3.260 1.662; H -1.133 3.011 1.525; H -2.067 4.146 2.054"}], "run_times": ["a search by a learned potential (OrbMol-v2, with a cheap continuum), with single points by B3LYP-D4 in C-PCM water in PySCF, 3 runs (3 to 28 atoms): 18 to 213 s each on 8 vCPUs (AMD EPYC, Intel Xeon).", "relaxation of the likeliest forms by B3LYP-D4 in C-PCM water, in PySCF, 2 runs (27 to 28 atoms): 227 to 1,068 s each on 8 vCPUs (AMD EPYC).", "a search by a learned potential (OrbMol-v2, with a cheap continuum), with single points and forces by B3LYP-D4 in C-PCM water in PySCF (28 atoms): 364 s on 8 vCPUs (AMD EPYC).", "relaxation of the likeliest forms by B3LYP-D4 in C-PCM water, in PySCF, 2 runs (3 to 8 atoms): 17 to 177 s each on 4 vCPUs (AMD EPYC).", "vibrations by B3LYP-D4 in C-PCM water, in PySCF, 2 runs (3 to 8 atoms): 5 to 91 s each on 4 vCPUs (AMD EPYC).", "def2-TZVPD single points in PySCF, in four functionals in SMD water, and in ωB97M-V also in C-PCM and a vacuum, 13 runs (3 to 28 atoms): 11 to 1,108 s each on 4 vCPUs (AMD EPYC, Intel Xeon).", "vibrations by B3LYP-D4 in C-PCM water, in PySCF, 6 runs (22 to 30 atoms): 413 to 1,181 s each on 16 vCPUs (AMD EPYC, Intel Xeon).", "a search of outer waters by a learned potential (OrbMol-v2, with a cheap continuum), 9 runs (44 to 66 atoms): 609 to 1,968 s each on 32 vCPUs (AMD EPYC).", "relaxation with outer waters by B3LYP-D4 in C-PCM water, in PySCF, 7 runs (44 to 64 atoms): 348 to 979 s each on 16 vCPUs (AMD EPYC, Intel Xeon).", "def2-TZVPD single points in PySCF, in three functionals in SMD water, 4 runs (63 to 66 atoms): 872 to 1,062 s each on 32 vCPUs (AMD EPYC, Intel Xeon).", "def2-TZVPD single points in PySCF, in three functionals in SMD water, 5 runs (44 to 58 atoms): 546 to 1,082 s each on 16 vCPUs (AMD EPYC, Intel Xeon).", "vibrations with outer waters by B3LYP-D4 in C-PCM water, in PySCF, 13 runs (44 to 64 atoms): 1,371 to 3,659 s each on 32 vCPUs (AMD EPYC, Intel Xeon).", "a search by a learned potential (OrbMol-v2, with a cheap continuum), with single points by B3LYP-D4 in C-PCM water in PySCF (33 atoms): 461 s on 16 vCPUs (Intel Xeon).", "relaxation of the likeliest forms by B3LYP-D4 in C-PCM water, in PySCF, 3 runs (30 to 33 atoms): 384 to 1,944 s each on 16 vCPUs (AMD EPYC).", "a search by a learned potential (OrbMol-v2, with a cheap continuum), with single points and forces by B3LYP-D4 in C-PCM water in PySCF, 2 runs (33 atoms): 634 to 767 s each on 16 vCPUs (AMD EPYC, Intel Xeon).", "def2-TZVPD single points in PySCF, in four functionals in SMD water, and in ωB97M-V also in C-PCM and a vacuum, 3 runs (30 to 33 atoms): 750 to 1,231 s each on 8 vCPUs (AMD EPYC, Intel Xeon).", "relaxation with outer waters by B3LYP-D4 in C-PCM water, in PySCF, 2 runs (63 to 66 atoms): 1,258 to 1,672 s each on 32 vCPUs (AMD EPYC, Intel Xeon)."]}